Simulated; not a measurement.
{"formula": "Ba2CuSi2O7", "space_group": "P-42_1m", "property": "refractive index and optical absorption", "method": {"name": "r²SCAN by independent particles, moved to HSE06's gap, without excitons, local fields, phonons or spin–orbit coupling", "program": "dft", "known_error": "We have no test on magnets, and in our tests on 54 other crystals with direct gaps over 1.2 eV, it missed the refractive index measured below the gap by 3% on average."}, "notes": ["The onsets share the error of HSE06's gap. In our tests on nine magnetic oxides of copper, HSE06's gap was always wider than the measured one, by 1.4 eV on average.", "The remaining notes are on the crystal's structure and ground state.", "r²SCAN can choose the wrong magnetic order, or give one to a crystal that really has none."], "caution": "Some of these results are doubtful; see the notes after them.", "values": {"refractive_index_at_long_wavelengths": 1.68, "electronic_permittivity": 2.83, "refractive_index_at_589_nm": 1.7, "refractive_index_at_589_nm_by_polarisation": {"across c": 1.72, "along c": 1.67}, "birefringence_at_long_wavelengths": 0.039, "birefringence_at_589_nm": 0.051, "abbe_number": 39, "onset_of_direct_absorption_at_1_per_μm_eV": 3.93, "onset_above_band_gap_eV": 0.02, "onset_of_direct_absorption_at_10_per_μm_eV": 3.95, "direct_absorption_at_589_nm_per_μm": 0, "efficiency_of_an_ideal_solar_cell_0.5_μm_thick_by_direct_absorption_percent": 0.1}, "structure": {"cell": {"a": 8.33, "c": 5.282}, "sites": [["Ba", "4e", 0.1671, 0.6671, 0.4916], ["Cu", "2a", 0, 0, 0], ["Si", "4e", 0.3658, 0.8658, 0.0235], ["O", "2c", 0, 0.5, 0.8718], ["O", "4e", 0.3662, 0.8662, 0.7202], ["O", "8f", 0.0789, 0.1974, 0.8459]], "relaxed_in": "r²SCAN", "starting_structure": "a measured one from the Crystallography Open Database"}, "ground_state": {"method": "r²SCAN", "program": "dft", "energy_above_hull_meV_per_atom": 25, "magnetic_order": "antiferromagnetic"}, "notes_on_the_results": {"notes": ["Every transition is moved up by 2.35 eV, which makes the least direct gap 3.93 eV, as in HSE06. That is also its band gap, to within 0.02 eV.", "The transition across r²SCAN's least direct gap, at R, is weak: its Kane energy 2|p|²/m is 0.09 eV, as a mean over polarisations (0.13 across c and 0.00 along c). No transition at that point up to 3.0 eV higher has a mean Kane energy of 1 eV. But absorption is strong just above that gap, so the transition across the least direct gap doesn't describe the edge.", "Some polarisation reaches 1 per μm at 3.93 eV, and at 4.15 eV all of them do, a spread of 0.22 eV. By axis, it is first reached at 3.93 eV across c and 4.15 eV along c.", "Up to 11 eV, the mean ε₂, smoothed, has peaks of 0.87 at 4.0 eV, 0.51 at 4.5 eV, 0.45 at 5.3 eV and 0.66 at 6.9 eV.", "The shift exceeds the gap that it corrects, so the strength of the absorption near the edge is uncertain. Where that absorption is strong, the index is uncertain too, even at long wavelengths. In a magnet one shift for all transitions is crude, and those within an ion's own shell, which colour many such crystals, are missing.", "The remaining notes are on the crystal's structure and ground state.", "Without a U, the gap in r²SCAN of a compound with moments on an open d shell can be several times too narrow."]}, "run_times": {"this_property": ["HSE06 single point with band energies (24 atoms, 36 k-points, bands at 5 k-points, spin-polarised): 8.3 min on 16 vCPUs (Intel Xeon).", "r²SCAN single point with independent-particle optics, 2 runs (24 atoms, 175 k-points, spin-polarised): 1.9 min (1 k-point for the optics, 56 empty bands) and 14 min (97 empty bands) on 16 vCPUs.", "Together these used 6.4 vCPU-hours."]}}